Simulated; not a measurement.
{"formula": "BaMnNpO5", "space_group": "C2/c", "property": "Bader charges", "method": {"name": "r²SCAN+U (U = 1.7 eV on Mn and 1 eV on Np), with Bader's analysis of the density", "program": "our DFT code", "known_error": "In our tests on over 100 crystals, our DFT code's and VASP's mean charges of an element differed by 0.01 e in the median, and by about 0.3 e at most, in perchlorates, where our DFT code's match a calculation with all the electrons."}, "notes": ["Sites are numbered by element in the order of the structure's list, and are given only where an element's atoms differ by 0.05 e or more.", "A Bader charge is not an oxidation state: in a salt it's usually smaller, and in an alloy it also counts how the atoms share the space.", "Our own script averages the atoms' charges, and gives any maximum of the density on a bond between two like atoms of a non-metal or metalloid to those atoms.", "The values leave out spin–orbit coupling.", "The remaining notes are on the crystal's structure and ground state.", "The ground state's moments on neptunium are the spins alone, without the orbital moments that spin–orbit coupling brings. The real moments on neptunium, and their order, may be quite different, or they may vanish.", "In our tests on oxides, the gap in r²SCAN with a U missed measured ones by 0.5 eV on average, and was about as often too wide as too narrow.", "With spin–orbit coupling a gap in r²SCAN+U is usually too narrow, so it needn't be nearer the real one than the gap without.", "r²SCAN+U can choose the wrong magnetic order, or give one to a crystal that really has none."], "caution": "The crystal's structure or ground state is in some doubt; see the notes after the results.", "values": {"mean_charges_e": {"Ba": 1.63, "Mn": 1.53, "Np": 2.82, "O": -1.2}, "charges_of_unlike_sites_e": {"O1": -1.15, "O2": -1.23, "O3": -1.19}, "mean_basin_volumes_Å3": {"Ba": 25.4, "Mn": 12.9, "Np": 14.1, "O": 16.2}}, "structure": {"cell": {"a": 7.332, "b": 9.916, "c": 8.077, "beta": 114.51}, "sites": [["Ba", "4e", 0, 0.3289, 0.25], ["Mn", "4e", 0, 0.6906, 0.25], ["Np", "4a", 0, 0, 0], ["O", "4e", 0, 0.063, 0.25], ["O", "8f", 0.0899, 0.195, 0.5903], ["O", "8f", 0.208, 0.4441, 0.9066]], "relaxed_in": "r²SCAN+U (U = 1.7 eV on Mn and 1 eV on Np)", "starting_structure": "a calculated one from the Alexandria database"}, "ground_state": {"method": "r²SCAN+U", "program": "our DFT code", "energy_above_hull_meV_per_atom": 85, "magnetic_order": "ferromagnetic"}, "notes_on_the_results": {"notes": ["The remaining notes are on the crystal's structure and ground state.", "The gap depends on the magnetic order: on the k-points of the final runs in r²SCAN+U, an order with opposed spins at +10.1 meV per Mn or Np atom has a gap about 0.5 eV wider than the given order's."]}, "run_times": {"this_property": ["Our DFT code, r²SCAN+U single point with Bader charges (16 atoms, 180 k-points, spin-polarised): 64 s on 16 vCPUs (Intel Xeon)."]}}